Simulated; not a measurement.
{"formula": "Ga2AsP", "space_group": "P-4m2", "property": "band gap", "method": {"name": "HSE06, without phonons or spin–orbit coupling, but for the values that name the coupling", "program": "dft", "known_error": "In our tests on 150 semiconductors to which it gave 1 to 4 eV, HSE06 missed the measured gap by 0.3 eV on average, and was up to about 1 eV too narrow in ionic ones."}, "notes": ["In our tests on 16 gaps under 4 eV, HSE06 with the coupling was 0.2 eV narrower than measured on average, and it can be 1 eV narrower in an ionic crystal."], "values": {"band_gap_eV": 1.89, "gap_type": "indirect", "valence_top_at": "Γ", "conduction_bottom_at": "M", "least_direct_gap_eV": 1.96, "least_direct_gap_at": "Γ", "band_gap_with_spin_orbit_eV": 1.81}, "measured": ["Measured on GaP0.5As0.5 (alloy, F-43m): band gap 2.05 eV.", "Measured on Ga2AsP (alloy, F-43m): band gap 2.0 eV (300 K).", "Measured on GaP0.5As0.5 (alloy, F-43m): smallest direct gap 2.04 eV (polycrystal, 1e+17 carriers per cm³, 300 K, electroreflectance)."], "structure": {"cell": {"a": 3.929, "c": 5.559}, "sites": [["Ga", "2g", 0, 0.5, 0.2585], ["As", "1a", 0, 0, 0], ["P", "1c", 0.5, 0.5, 0.5]], "relaxed_in": "r²SCAN", "starting_structure": "an ordered model of a disordered alloy, made by putting other elements into a structure from the Materials Project or the Crystallography Open Database and relaxing it with the learned potential PET-OMat"}, "ground_state": {"method": "r²SCAN", "program": "dft", "energy_above_hull_meV_per_atom": 8, "band_gap_eV": 1.55, "magnetic_order": "none"}, "notes_on_the_results": {"notes": ["The gap with spin–orbit coupling is HSE06's, less the 0.08 eV that the coupling takes from the gap in r²SCAN on this structure."]}, "run_times": {"this_property": ["HSE06 single point with band energies (4 atoms, 108 k-points, bands at 1 k-point): 8 s on 16 vCPUs (AMD EPYC).", "r²SCAN+SOC single point with band energies (4 atoms, 96 k-points, with a search for the band edges over many further k-points): 17 s on 4 vCPUs (AMD EPYC).", "Together these used 3.3 vCPU-minutes.", "Of these, the runs added for a study of the band edges with spin–orbit coupling (methods run: r²SCAN+SOC) used 68 vCPU-seconds.", "A calculation may also rest on runs that weren't added for it."]}}